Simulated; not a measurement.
{"formula": "Cu3Mo2O10", "space_group": "P2_1/c", "property": "electronic permittivity and Born charges", "method": {"name": "HSE06 perturbation theory, with the ions held, on the structure from r²SCAN, in its magnetic order", "program": "dft", "known_error": "In our tests of HSE06 on 15 magnetic insulators, beside four in which it gave no value or didn't finish, the electronic permittivity was typically 6% from the measured one, and no crystal's mean error was much over 10%, except in two compounds of Eu, whose values were 20 and 51% too high."}, "notes": ["The indices and the reflectance, at normal incidence, hold well below the gap and above the vibrations, and the polarisability is by Clausius and Mossotti's relation. A single permittivity is a mean over directions, and the single index and the reflectance follow from the mean electronic permittivity. The principal indices are listed lowest first, and the birefringence is their spread.", "Tensors have x along a and y in the plane of a and b, and a Born tensor is that of the atom at its site's listed position, with a row for each direction of the field. An element's sites are numbered in the structure's order.", "The structure's stability wasn't tested in HSE06.", "The remaining notes are on the crystal's structure and ground state.", "r²SCAN can choose the wrong magnetic order, or give one to a crystal that really has none."], "caution": "Some of these results are doubtful; see the notes after them.", "structure": {"cell": {"a": 5.393, "b": 13.6, "c": 7.559, "beta": 131.73}, "sites": [["Cu", "2a", 0, 0, 0], ["Cu", "4e", 0.3392, 0.0702, 0.5388], ["Mo", "4e", 0.4766, 0.6535, 0.4266], ["O", "4e", 0.0961, 0.6141, 0.1485], ["O", "4e", 0.1831, 0.1229, 0.056], ["O", "4e", 0.2476, 0.5181, 0.8154], ["O", "4e", 0.4696, 0.0928, 0.8413], ["O", "4e", 0.4779, 0.7213, 0.9566]], "relaxed_in": "r²SCAN", "starting_structure": "a calculated one from the Alexandria database"}, "values": {"electronic_permittivity": 6.99, "refractive_index": 2.64, "principal_refractive_indices": [2.357, 2.482, 3.043], "birefringence": 0.686, "reflectance_below_the_gap": 0.204, "electronic_polarisability_Å3_per_formula_unit": 32.9, "electronic_permittivity_tensor": [[6.46, 0, 0.91], [0, 5.56, 0], [0.91, 0, 8.96]], "born_charges_e": [{"site": "Cu1", "mean": 3.82, "tensor": [[3.12, 1.02, 1.27], [-0.17, 3.33, 0.09], [-0.64, -1.09, 5.01]]}, {"site": "Cu2", "mean": 0.87, "tensor": [[-0.2, 3.47, 0.46], [2.25, -0.59, -0.62], [-0.12, 0.72, 3.42]]}, {"site": "Mo", "mean": 5.92, "tensor": [[6.7, 0.29, 1.13], [0.13, 5.52, 0.52], [0.24, -0.18, 5.55]]}, {"site": "O1", "mean": -3.06, "tensor": [[-3.4, -1.23, -3.58], [-2.05, -1.72, -2.65], [-2.26, -1.44, -4.07]]}, {"site": "O2", "mean": -2.18, "tensor": [[-5.18, -2.47, -0.65], [-0.97, -0.97, -0.15], [-0.52, -0.35, -0.39]]}, {"site": "O3", "mean": 0.66, "tensor": [[3.32, 3.04, -1.02], [3.57, 2.22, -0.88], [1.25, 0.21, -3.57]]}, {"site": "O4", "mean": -2.2, "tensor": [[-2.21, 0.62, 2.98], [1.21, -1.5, -2.5], [1.7, -1.43, -2.89]]}, {"site": "O5", "mean": -1.92, "tensor": [[-0.6, 0.4, 0.04], [-0.02, -4.63, 0.42], [0.03, 0.33, -0.54]]}]}, "ground_state": {"method": "r²SCAN", "program": "dft", "energy_above_hull_meV_per_atom": 65, "magnetic_order": "ferromagnetic", "kind_of_order_is_decided_in_this_method": false}, "notes_on_the_results": {"notes": ["For one entry of the Born tensor of the site O3, r²SCAN gives 1.08 e and HSE06 gives 3.57 e. So large a difference is rare in our runs, and either calculation's Born charges may be far off, as may any figure that rests on them.", "Where the gap without exact exchange is narrow or closed, as it is here, HSE06's electronic permittivity can be far off.", "In HSE06, a Born charge on O is over +5 e in one direction, as in very few of our runs. So the electrons may be near an instability, and these values far off.", "The remaining notes are on the crystal's structure and ground state.", "The magnetic order is undecided, since the lowest states are too close to rank with confidence.", "The gap depends on the order: in r²SCAN and on the same k-points, another state, with opposed spins and no net moment, has a gap that is 0.15 eV wider.", "In r²SCAN, a gap as narrow as this crystal's is often half the real one, or less."]}, "run_times": {"this_property": ["HSE06 single point (30 atoms, 18 k-points, spin-polarised): 64 s on 16 vCPUs (AMD EPYC).", "HSE06 DFPT permittivity and Born charges with their ground state (30 atoms, 18 k-points, further k-points of its own for the field's response, spin-polarised): 60 min on 32 vCPUs (Intel Xeon).", "Together these used 32 vCPU-hours."]}}